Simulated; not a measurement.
{"step": "RuOF4* + SiH3* → RuOF3* + SiH3F*", "face": "Ru(0001)", "about": "Part of a network of reactions for the thermal atomic layer deposition of Ru on itself. The slab was cut from the crystal at rev-vdW-DF2's lattice (a = 2.711, c = 4.276 Å), and is 6.4 Å thick, with its lowest 50% of atoms held. In rev-vdW-DF2's tests of this slab with Cl, CO and an adatom, a finer k-mesh than the energies' moved an energy of adsorption by up to 0.01 eV (0.5%), a wider cell (where the site was the same) by 0.01 eV (0.6%), and more held layers by 0.07 eV (3.3%), where the percentages are of those energies' mean size.", "method": "Plane-wave PAW DFT in our DFT code. rev-vdW-DF2 made the structures and vibrations, from starts that learned potentials proposed, and r²SCAN+rVV10, optB88-vdW and RPBE are single points on those structures. optB88-vdW is close kin to rev-vdW-DF2, so their agreement shows little, and RPBE has no dispersion, so it binds large fragments too weakly. A star marks what is adsorbed. Each fragment is alone in its cell on a clean face, where a film that grows is crowded and rough. Energies are electronic, with no zero-point energy unless they say so. The slab is Ru64, with its lowest 32 atoms held, in a cell of 1.02 nm² by 22.5 Å, with a dipole correction. Its k-mesh is 2×2 shifted for structures and 3×3 shifted for energies, which are extrapolated from a Gaussian smearing of 0.2 eV. Each energy had a search for lower electronic states. rev-vdW-DF2's also tested for a magnet, and the other methods have spin only where it found one. Wavenumbers are with the slab held still, so by the reduced mass the stretch of a bond to one of its atoms is too low, by up to about half where that atom is much the lighter. Reactants and products are each at their lowest found, and apart, from runs that aren't among those timed here. For a metal complex that any cycle doses, a whole silane, H2, O2, O3 and N2O, that is only among the forms in which it lands from the gas. Atoms count as bonded within 1.22 times the sum of their covalent radii plus 0.1 Å, and hollows of different stacking aren't told apart.", "search": "The learned potential PET-MAD began 36 scans and 80 guesses with the bonds half made, and refined the lowest, which it also tried at 24 other places. Another learned potential climbed from 32 copies of the lowest tops. DFT tried 2 of the lowest paths, and a lower one may exist. Moves between sites and conformers are taken to be faster than the step. One calculator jumped between all these structures, which is the likely cause of any warning on its trajectory's energy.", "known_errors": ["Against 15 barriers of small molecules on Ru, Rh, Ir and NiAl, derived from measurements (three are those of functionals that match molecular beams, one of them RPBE), the mean absolute error was 0.41 eV (46% of the mean size) in rev-vdW-DF2, 0.50 (55%) in r²SCAN+rVV10, 0.35 (39%) in optB88-vdW and 0.16 (18%) in RPBE. On average rev-vdW-DF2 put the 7 from the gas 0.56 eV (77%) too low, the 5 splittings on the surface 0.29 eV (31%) too low and the 3 recombinations 0.28 eV (22%) too high. In rev-vdW-DF2, 29 differences between them of over 0.2 eV (0.87 on average) were 58% off, and 86% had the right sign. So rev-vdW-DF2 missed our pass mark (0.2 eV and 25%, with differences under 50% off and 85% right in sign). RPBE met it. Trends between faces are barely tested. No measured case had a halogen, a precursor or a large ligand, or was on Mo or a silicide.", "In all 26 whole reactions that were checked against tabulated enthalpies (of metal halides, carbonyls and RuO₄), all four methods put the way from the gaseous precursor to the film too far uphill, by a mean 1.6 to 1.9 eV a molecule (47% to 57% of the mean size). Their spread doesn't show this error, and how it's shared among the steps is unknown.", "A random 162 steps were searched again on PET-MAD alone, about three times as hard and from another seed. In rev-vdW-DF2 its top was over 0.1 eV lower (about 14% of a typical barrier) in 24, and that much higher in 11. Only 10 of the lower ones were converged saddles that lead to the products, and those were at most 0.5 eV lower.", "As a test of the program alone, VASP made r²SCAN+rVV10 single points on the same structures for 1099 steps of smaller fragments without spin. Its barriers differed from our DFT code's by a mean 0.004 eV (0.6% of their mean size), and by at most 0.03."], "outcome": "On the lowest proposed path DFT couldn't converge this step's saddle, so the barrier is only an estimate, which may be too high or too low. The top is no stationary point: DFT relaxed it with its reacting coordinates held where PET-MAD's path was highest, and with springs on any other bond within the adsorbate that was about to part. ", "in_rev-vdW-DF2": {"apart": {"RuOF4*": "Ru to 3 Ru; F to 1 Ru (×3); O to 2 Ru", "SiH3*": "Si to 3 Ru; H to 1 Ru (×2)", "RuOF3*": "Ru to 2 Ru; F to 1 Ru (×2); O to 1 Ru"}, "at_the_top": {"bonds_to_the_slab_Å": {"Ru1–Ru(s)": [2.5, 2.73, 2.83], "F3–Ru(s)": [2.11], "F4–Ru(s)": [2.16], "F5–Ru(s)": [2.13], "O6–Ru(s)": [1.92], "Si7–Ru(s)": [2.37, 2.38, 2.4], "H9–Ru(s)": [1.7], "H10–Ru(s)": [1.69]}, "own_bonds_Å": {"Ru1–F2": 1.89, "Ru1–F3": 2.01, "Ru1–F4": 2.1, "Ru1–F5": 2.39, "Ru1–O6": 1.84, "Si7–H8": 1.48, "Si7–H9": 1.77, "Si7–H10": 1.77}, "bader_charge_e": -1.27, "bader_charges_e": {"Ru1": 1.41, "F2": -0.53, "F3": -0.59, "F4": -0.62, "F5": -0.67, "O6": -0.72, "Si7": 1.74}, "work_function_eV": {"clean": 5.3, "with_it": 6.05}, "d_band_centre_of_the_bonded_atoms_when_clean_eV": -1.46, "largest_move_of_a_slab_atom_Å": 0.12, "structure_Å": "Ru1 0.00 0.00 2.10; F2 -0.15 0.59 3.89; F3 -1.56 -1.26 2.17; F4 1.77 1.13 2.05; F5 -2.01 1.31 2.07; O6 1.18 -1.41 1.93; Si7 -4.24 1.95 1.80; H8 -4.14 1.84 3.28; H9 -4.30 3.72 1.78; H10 -5.87 1.26 1.75; Ru(s) -1.54 -1.21 0.06; Ru(s) 1.26 -1.23 0.02; Ru(s) -0.15 1.26 -0.05; Ru(s) 2.54 1.18 0.03; Ru(s) -2.76 1.14 0.08; Ru(s) -4.20 3.59 0.08; Ru(s) -5.63 1.13 0.08"}}, "notes": ["SiH3F* has no energy, as it relaxed to SiHF* + 2 H*."], "run_times": ["a search for a fragment's poses with the learned potential PET-MAD (70 atoms): 624 s on 16 vCPUs (AMD EPYC).", "a search for a step's saddles with the learned potential PET-MAD (74 atoms): 2,220 s on 16 vCPUs (AMD EPYC).", "rev-vdW-DF2 search for a saddle and its ends in our DFT code, with the learned potential PET-MAD choosing the steps (74 atoms): 960 s on 16 vCPUs (AMD EPYC).", "rev-vdW-DF2 relaxation of a slab in our DFT code (64 atoms): 29 s on 16 vCPUs (AMD EPYC).", "rev-vdW-DF2 single point on a slab in our DFT code, with a search for lower electronic states, 3 runs (64 to 74 atoms): 16 to 336 s each on 16 vCPUs (AMD EPYC).", "r²SCAN+rVV10 single point on a slab in our DFT code, with a search for lower electronic states, 2 runs (64 to 74 atoms): 130 to 225 s each on 16 vCPUs (AMD EPYC).", "optB88-vdW single point on a slab in our DFT code, with a search for lower electronic states, 2 runs (64 to 74 atoms): 32 to 49 s each on 16 vCPUs (AMD EPYC).", "RPBE single point on a slab in our DFT code, with a search for lower electronic states, 2 runs (64 to 74 atoms): 24 to 50 s each on 16 vCPUs (AMD EPYC).", "searches for saddles and their ends with a learned potential, and not DFT (74 atoms): 7 s on one shared H100.", "rev-vdW-DF2 force constants of an adsorbate by finite differences in our DFT code, 2 runs (74 atoms): 543 to 1,431 s each on 16 vCPUs (AMD EPYC, Intel Xeon)."]}